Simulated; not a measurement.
{"formula": "LaRh3Zn2", "space_group": "P6/mmm", "property": "relaxed structure and formation energy", "method": {"name": "r²SCAN", "program": "dft", "known_error": "On alloys and other crystals with few anions or none in our tests, it missed measured formation enthalpies by 0.05 eV per atom and volumes by 1.5% on average. Its competing phases and elements may have used any of our builds. Put on one zero, their energies agreed within 0.13 meV per atom in nine of ten, but about one magnetic run in fifty ended in another state."}, "notes": ["A learned potential took the relaxation's first steps, and DFT finished it. No distortion of lower symmetry was looked for, except any that an order of spins or orbitals brings, so the crystal may be unstable against one.", "The hull is built from a list of measured and predicted phases of these elements, in the same method. Most of those were relaxed by a learned potential and then loosely by DFT, which in a few left the potential's cell as it was.", "In our tests the cohesive energies of 22 transition metals missed by 0.4 eV per atom on average, and a compound carries its elements' errors in proportion.", "The states at the Fermi level are averaged over about 0.1 eV.", "The formation energy is relative to double hcp La, fcc Rh and hcp Zn.", "Our list of phases has no other structure of this formula, so none was compared."], "structure": {"cell": {"a": 5.497, "c": 3.948}, "sites": [["La", "1a", 0, 0, 0], ["Rh", "3g", 0.5, 0, 0.5], ["Zn", "2c", "1/3", "2/3", 0]], "relaxed_in": "r²SCAN", "before_relaxation": {"source": "a calculated one from the Open Quantum Materials Database", "space_group": "P6/mmm", "cell": {"a": 5.528, "c": 4.004}, "sites": [["La", "1a", 0, 0, 0], ["Rh", "3g", 0.5, 0, 0.5], ["Zn", "2c", "1/3", "2/3", 0]]}}, "values": {"formation_energy_eV_per_atom": -0.593, "energy_above_hull_meV_per_atom": 15, "cohesive_energy_eV_per_atom": 4.46, "band_gap_eV": 0.0, "states_at_fermi_level_per_eV_per_atom": 0.5, "unenhanced_sommerfeld_coefficient_mJ_per_K2_per_mol_of_atoms": 1.18, "density_g_per_cm3": 9.3, "volume_Å3_per_atom": 17.22, "magnetic_order": "none", "dimensions_of_bonding": 3, "is_polar": false, "nearest_neighbours_Å": {"Rh–Zn": 2.53, "La–Zn": 3.17}, "neighbours": {"La": "6 Zn at 3.17 Å, 12 Rh at 3.38 Å and 2 La at 3.95 Å", "Rh": "4 Zn at 2.53 Å, 4 Rh at 2.75 Å and 4 La at 3.38 Å [icosahedron]", "Zn": "6 Rh at 2.53 Å, 3 La at 3.17 Å and 3 Zn at 3.17 Å"}, "lowest_mixture_of_other_formulas": [{"formula": "La3Rh7Zn2", "space_group": "R-3m", "share_of_atoms": 0.5, "formation_energy_eV_per_atom": -0.674, "structure_is_from": "Alexandria"}, {"formula": "RhZn", "space_group": "Pm-3m", "share_of_atoms": 0.25, "formation_energy_eV_per_atom": -0.436, "structure_is_from": "the Materials Project"}, {"formula": "LaRh2Zn3", "space_group": "P6/mmm", "share_of_atoms": 0.25, "formation_energy_eV_per_atom": -0.65, "structure_is_from": "our own calculations"}], "energy_above_that_mixture_meV_per_atom": 15}, "notes_on_the_results": {"notes": ["The relaxed crystal is itself among the listed phases, one from OQMD.", "No lower state came from starting with parallel spins."]}, "run_times": {"relaxation_and_ground_state": ["The learned potential PET-MAD, first guess at the structure, which DFT may not use (6 atoms): 16 s on 4 vCPUs (Intel Xeon).", "r²SCAN single point, 5 runs (6 atoms): from 4 s (96 k-points, spin-polarised) to 14 s (1,053 k-points) on 4 vCPUs (Intel Xeon), summing to 38 s.", "r²SCAN relaxation, 2 runs (6 atoms, 4 steps): 11 s (490 k-points) and 23 s (1,053 k-points) on 4 vCPUs (Intel Xeon).", "r²SCAN single point with band energies (6 atoms, 490 k-points, bands at 185 k-points): 14 s on 4 vCPUs (Intel Xeon 6975P-C).", "Together these used 6.8 vCPU-minutes."]}}